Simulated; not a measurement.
{"material": "amorphous SiO₂/largely crystalline HfO₂ with an oxide layer of 50% Nb and 50% Y", "family": "dipole layers between amorphous silica and largely crystalline hafnia", "design": {"dopant": "Nb", "codopant": "Y", "share": 50}, "added_cations_1e14_per_cm2": {"Nb": 3.63, "Y": 3.63}, "method": "Learned potentials made this structure. NEP89 quenched the two films, and PET-MAD relaxed them, and then, with every mass set to 25 u, melted the middle of the stack at 5000 K, held it at 3200 K for 4.5 ps, cooled it to 1400 K in 9 ps and then to 100 K, and relaxed it. r²SCAN at 500 eV (PAW, Γ point, dipole correction) then relaxed it for up to 12 steps, towards 0.12 eV/Å. Atoms tagged 0 stayed where the potentials put them, and those tagged 2 moved as one body. The undoped stacks' and crystalline oxides' values were calculated beforehand in the DFT code, with the same PAW files. A threshold shift is the vacuum step of a blank, which is the same stack with a layer of HfO₂, less this stack's.", "check_against_measurements": "This method missed its check: for six elements, differences between mean shifts were 0.32 V off, where 0.25 was allowed and predicting no change gives 0.44. That supports a large change's direction, and not its size. The other quantities are unchecked. No measured shift was compared for Nb. Measured with Y alone, in other stacks: −0.14 V for 0.1 nm of its oxide, and −0.22 V for 0.7 nm (Zheng et al., IEEE Transactions on Electron Devices, 2022).", "limits": "There is no silicon channel, gate metal or fixed charge, and the layer was put at the interface by hand. The potentials have no explicit long-range electrostatics. PET-MAD's energies favour large dipoles more than r²SCAN's do, so it probably exaggerates differences between layers. The slab's free faces can set its gap. The melt's height is fixed by an assumed volume for each oxide, which the added thickness mostly repeats.", "note": "This is one small glass. Its step scatters from glass to glass by 0.6 to 1.2 V, depending on the layer, so only the mean of many is a prediction. A state's shares are as the DFT code divides it among the atoms, and another division would give other shares.", "zero_of_the_shifts": "The blank only adds HfO₂ to HfO₂, which should shift nothing, yet its vacuum step lies 0.26 ± 0.05 V from that of the stack with no layer, for an unknown cause. So the zero of these shifts is unsure by about that much, and those from the blank were mostly more negative than the measured ones. This layer's mean shift is negative from the blank and positive from the stack with no layer, so the calculation doesn't show which way it moves a threshold.", "threshold_shift_of_all_cells_V": {"mean": -0.158, "standard_error": 0.061, "cells": 126, "mean_from_the_stack_with_no_layer": 0.104}, "r2SCAN": {"vacuum_step_hafnia_less_silica_eV": -0.791, "slab_gap_eV": 3.331, "highest_filled_state_shares": {"O": 0.95, "Si": 0.0, "Hf": 0.03, "Y": 0.01, "Nb": 0.01}, "lowest_empty_state_shares": {"O": 0.32, "Si": 0.02, "Hf": 0.02, "Y": 0.02, "Nb": 0.63}, "threshold_shift_V": -0.264, "largest_force_left_eV_per_angstrom": 0.091, "dopants": {"Nb": {"effective_coordination_number": 4.82, "oxygen_bond_angstrom": 1.921, "share_of_its_oxygens_on_Si": 0.29, "share_of_its_oxygens_on_Hf": 0.57}, "Y": {"effective_coordination_number": 6.07, "oxygen_bond_angstrom": 2.305, "share_of_its_oxygens_on_Si": 0.23, "share_of_its_oxygens_on_Hf": 0.68}}, "Si_O_Si_bridges": 43, "oxygens_on_one_Si": 10, "O_O_bonds": 0}, "structure_from_the_learned_potentials": {"cell_angstrom": [10.5, 10.5, 30.0], "elements": "O Si O O O Si Si Si Si O O Si O O Si O O Si O O O Si O O O O O Si Si Si O O O O O Si O Si O Si O O O Si Si O O O Si Si O O Si O Si O O O O O O Si O O Si O O O O O O Si Hf O O Hf O Hf O Hf O O Hf O Hf O O O O O Hf Hf Hf O O Hf O O O Hf O Hf O Hf O O O O Hf Hf Hf Hf O Hf O O O Hf O O O O O Hf O Hf O O O O Hf O O O O Hf O O O O O Hf O O O O O O Y Y O Y O O Y O O O Nb O O O Nb O Nb O Nb O", "tags": "000101101000011110101101111000110100010111000001100111101000011001010111222211211122221111112221221122221111221112222112212122111112211121222211111111111111111111111111", "positions_angstrom": [[9.705, 2.914, 5.502], [5.353, 4.503, 6.913], [2.316, 9.972, 6.027], [6.112, 3.674, 10.825], [0.91, 6.389, 7.842], [9.145, 4.25, 15.506], [5.545, 0.402, 13.122], [0.956, 6.766, 6.243], [2.812, 7.305, 11.554], [6.154, 0.969, 8.108], [7.594, 1.298, 5.94], [10.492, 2.656, 8.652], [0.578, 3.699, 7.557], [8.558, 8.065, 10.754], [4.838, 2.681, 11.03], [1.812, 7.354, 10.258], [1.644, 10.293, 10.881], [9.18, 1.547, 6.279], [4.638, 10.218, 10.42], [6.654, 5.392, 6.533], [1.04, 3.714, 11.935], [1.354, 9.663, 12.382], [1.204, 1.643, 9.03], [9.818, 4.306, 17.027], [9.068, 2.614, 15.252], [4.202, 0.202, 13.985], [9.439, 5.323, 11.835], [7.882, 5.614, 7.539], [3.874, 9.891, 6.563], [2.011, 6.292, 9.028], [10.223, 5.173, 14.693], [6.352, 8.647, 9.79], [5.508, 2.968, 6.396], [2.65, 5.828, 12.181], [10.183, 0.298, 5.929], [0.75, 9.684, 6.492], [4.953, 0.424, 5.861], [7.428, 7.455, 9.721], [9.308, 1.839, 7.877], [2.337, 4.449, 11.36], [9.77, 10.378, 10.0], [3.591, 3.495, 11.603], [0.666, 5.363, 5.42], [6.073, 1.426, 6.543], [3.725, 6.947, 6.726], [9.153, 5.271, 6.694], [5.13, 4.514, 8.534], [2.144, 4.851, 9.772], [9.952, 3.841, 11.545], [10.303, 4.247, 6.236], [4.221, 5.457, 6.268], [9.89, 3.346, 9.982], [0.809, 0.106, 9.486], [8.304, 0.084, 12.075], [6.342, 4.714, 9.639], [3.804, 10.355, 8.127], [9.172, 2.719, 12.47], [2.442, 7.147, 5.79], [4.506, 8.368, 6.488], [0.769, 9.697, 8.125], [0.193, 8.203, 6.026], [5.313, 8.91, 11.015], [4.35, 7.636, 11.194], [7.91, 7.113, 8.189], [4.909, 0.551, 9.077], [2.341, 8.405, 12.614], [7.689, 4.542, 8.76], [4.443, 2.013, 9.626], [3.37, 6.848, 8.322], [1.395, 10.482, 13.752], [6.609, 6.18, 10.308], [9.162, 9.529, 11.218], [0.844, 6.512, 24.141], [0.835, 2.51, 22.573], [0.843, 5.035, 22.757], [4.341, 1.258, 24.154], [4.009, 8.517, 18.634], [0.86, 2.227, 20.501], [2.593, 5.361, 24.574], [6.075, 4.847, 19.195], [0.725, 6.038, 18.832], [4.356, 6.026, 19.096], [6.091, 3.921, 23.047], [6.093, 0.11, 24.58], [0.84, 1.255, 24.153], [7.839, 10.288, 22.759], [0.755, 0.881, 18.872], [2.53, 3.623, 20.892], [2.514, 6.342, 20.626], [8.158, 0.838, 18.659], [4.329, 7.534, 20.497], [7.813, 2.144, 20.435], [7.842, 6.511, 24.144], [4.338, 7.759, 22.566], [0.841, 10.29, 22.752], [4.434, 6.92, 17.223], [2.59, 2.552, 24.528], [7.837, 2.511, 22.568], [0.747, 8.819, 18.92], [9.549, 4.862, 19.271], [6.094, 7.801, 24.521], [7.841, 1.26, 24.152], [4.342, 10.286, 22.765], [2.591, 3.92, 23.052], [9.6, 3.621, 20.913], [9.886, 10.309, 17.099], [8.003, 3.393, 18.831], [9.122, 6.989, 16.954], [6.091, 9.173, 23.049], [9.59, 9.176, 23.038], [0.496, 9.775, 15.52], [2.563, 4.862, 19.18], [4.294, 3.557, 18.953], [4.342, 6.506, 24.149], [2.585, 7.804, 24.519], [9.584, 2.556, 24.53], [7.837, 7.761, 22.559], [0.805, 7.45, 20.443], [2.61, 8.911, 20.85], [9.592, 5.366, 24.571], [4.341, 5.035, 22.758], [7.821, 5.938, 19.004], [9.592, 7.806, 24.509], [2.487, 10.161, 19.162], [4.338, 2.507, 22.568], [2.59, 9.172, 23.044], [5.28, 10.467, 16.59], [2.536, 1.068, 20.692], [6.277, 8.007, 17.078], [2.735, 5.728, 17.154], [7.78, 7.428, 20.469], [9.593, 0.112, 24.569], [6.092, 5.36, 24.572], [9.668, 8.909, 20.921], [6.162, 3.586, 20.857], [4.349, 2.126, 20.368], [2.587, 0.109, 24.572], [6.007, 8.818, 20.762], [7.841, 5.038, 22.756], [0.844, 7.76, 22.555], [6.088, 2.552, 24.523], [9.59, 3.923, 23.053], [2.248, 10.223, 16.625], [6.744, 0.956, 14.083], [7.695, 4.896, 15.472], [5.877, 5.535, 17.137], [4.157, 0.691, 18.875], [9.577, 0.998, 20.655], [6.099, 10.012, 18.664], [0.669, 6.228, 16.525], [5.876, 9.444, 12.446], [9.568, 6.852, 13.375], [0.455, 7.897, 15.061], [0.797, 3.49, 18.916], [9.593, 2.048, 17.473], [9.424, 0.087, 14.518], [8.089, 8.825, 19.006], [9.579, 6.359, 20.728], [9.604, 10.007, 19.235], [6.135, 1.084, 20.392], [5.341, 1.614, 12.103], [3.88, 8.058, 15.596], [7.484, 6.758, 16.24], [10.337, 8.949, 12.236], [3.886, 9.897, 15.673], [7.819, 7.397, 14.521], [8.524, 1.322, 13.6], [6.074, 6.301, 20.715]]}, "structure_after_r2SCAN": {"cell_angstrom": [10.5, 10.5, 30.0], "elements": "O Si O O O Si Si Si Si O O Si O O Si O O Si O O O Si O O O O O Si Si Si O O O O O Si O Si O Si O O O Si Si O O O Si Si O O Si O Si O O O O O O Si O O Si O O O O O O Si Hf O O Hf O Hf O Hf O O Hf O Hf O O O O O Hf Hf Hf O O Hf O O O Hf O Hf O Hf O O O O Hf Hf Hf Hf O Hf O O O Hf O O O O O Hf O Hf O O O O Hf O O O O Hf O O O O O Hf O O O O O O Y Y O Y O O Y O O O Nb O O O Nb O Nb O Nb O", "tags": "000101101000011110101101111000110100010111000001100111101000011001010111222211211122221111112221221122221111221112222112212122111112211121222211111111111111111111111111", "positions_angstrom": [[9.705, 2.914, 5.502], [5.353, 4.503, 6.913], [2.316, 9.972, 6.027], [6.092, 3.669, 10.826], [0.91, 6.389, 7.842], [9.069, 4.05, 15.357], [5.508, 0.343, 13.082], [0.956, 6.766, 6.243], [2.831, 7.277, 11.529], [6.154, 0.969, 8.108], [7.594, 1.298, 5.94], [10.492, 2.656, 8.652], [0.578, 3.699, 7.557], [8.597, 7.995, 10.73], [4.835, 2.658, 11.03], [1.797, 7.341, 10.259], [1.656, 10.302, 10.879], [9.18, 1.547, 6.279], [4.651, 10.194, 10.404], [6.654, 5.392, 6.533], [1.022, 3.724, 11.917], [1.37, 9.624, 12.359], [1.204, 1.643, 9.03], [9.723, 4.096, 16.872], [9.032, 2.412, 15.122], [4.124, 0.124, 13.855], [9.347, 5.242, 11.775], [7.882, 5.614, 7.539], [3.874, 9.891, 6.563], [2.011, 6.292, 9.028], [10.12, 4.99, 14.54], [6.389, 8.643, 9.78], [5.508, 2.968, 6.396], [2.68, 5.805, 12.167], [10.183, 0.298, 5.929], [0.75, 9.684, 6.492], [4.953, 0.424, 5.861], [7.436, 7.428, 9.72], [9.308, 1.839, 7.877], [2.337, 4.431, 11.351], [9.783, 10.353, 9.978], [3.574, 3.451, 11.604], [0.666, 5.363, 5.42], [6.073, 1.426, 6.543], [3.725, 6.947, 6.726], [9.153, 5.271, 6.694], [5.13, 4.514, 8.534], [2.161, 4.847, 9.763], [9.928, 3.781, 11.531], [10.303, 4.247, 6.236], [4.221, 5.457, 6.268], [9.88, 3.335, 9.961], [0.821, 0.105, 9.484], [8.244, -0.013, 11.979], [6.34, 4.702, 9.642], [3.804, 10.355, 8.127], [9.178, 2.609, 12.4], [2.442, 7.147, 5.79], [4.506, 8.368, 6.488], [0.769, 9.697, 8.125], [0.193, 8.203, 6.026], [5.322, 8.877, 10.985], [4.355, 7.598, 11.112], [7.91, 7.113, 8.189], [4.909, 0.551, 9.077], [2.393, 8.394, 12.578], [7.689, 4.542, 8.76], [4.428, 2.005, 9.62], [3.37, 6.848, 8.322], [1.403, 10.374, 13.772], [6.596, 6.169, 10.302], [9.181, 9.47, 11.172], [0.693, 6.141, 23.926], [0.685, 2.139, 22.358], [0.693, 4.664, 22.542], [4.191, 0.887, 23.938], [3.827, 8.197, 18.439], [0.727, 1.887, 20.301], [2.442, 4.99, 24.358], [5.923, 4.53, 18.96], [0.595, 5.717, 18.651], [4.213, 5.708, 18.87], [5.94, 3.55, 22.832], [5.943, -0.261, 24.364], [0.689, 0.884, 23.938], [7.689, 9.918, 22.544], [0.614, 0.554, 18.696], [2.386, 3.273, 20.664], [2.378, 5.989, 20.425], [8.01, 0.54, 18.479], [4.174, 7.194, 20.283], [7.658, 1.816, 20.226], [7.691, 6.14, 23.928], [4.188, 7.388, 22.35], [0.691, 9.919, 22.536], [4.269, 6.641, 17.007], [2.44, 2.181, 24.312], [7.686, 2.14, 22.352], [0.605, 8.488, 18.685], [9.404, 4.555, 19.083], [5.943, 7.43, 24.306], [7.69, 0.889, 23.936], [4.192, 9.915, 22.549], [2.441, 3.549, 22.836], [9.448, 3.276, 20.701], [9.723, 10.058, 16.935], [7.889, 3.077, 18.609], [8.995, 6.761, 16.775], [5.941, 8.802, 22.834], [9.44, 8.805, 22.822], [0.381, 9.562, 15.422], [2.43, 4.54, 18.97], [4.151, 3.238, 18.735], [4.192, 6.135, 23.933], [2.435, 7.433, 24.303], [9.433, 2.185, 24.314], [7.687, 7.39, 22.343], [0.67, 7.129, 20.231], [2.446, 8.554, 20.641], [9.442, 4.995, 24.356], [4.19, 4.664, 22.543], [7.672, 5.636, 18.746], [9.441, 7.436, 24.293], [2.352, 9.835, 18.951], [4.188, 2.136, 22.353], [2.44, 8.801, 22.828], [5.125, 10.156, 16.393], [2.4, 0.722, 20.495], [6.111, 7.718, 16.959], [2.589, 5.427, 16.953], [7.624, 7.098, 20.246], [9.442, -0.259, 24.354], [5.941, 4.989, 24.356], [9.547, 8.573, 20.701], [6.022, 3.249, 20.62], [4.204, 1.794, 20.152], [2.436, -0.262, 24.357], [5.856, 8.469, 20.543], [7.69, 4.668, 22.541], [0.693, 7.39, 22.339], [5.938, 2.181, 24.307], [9.439, 3.552, 22.837], [2.128, 9.955, 16.52], [6.706, 0.866, 14.052], [7.601, 4.648, 15.321], [5.708, 5.252, 16.901], [4.016, 0.382, 18.667], [9.427, 0.651, 20.472], [5.954, 9.686, 18.472], [0.556, 6.012, 16.376], [5.868, 9.376, 12.425], [9.425, 6.747, 13.309], [0.352, 7.702, 14.916], [0.634, 3.149, 18.705], [9.479, 1.805, 17.328], [9.378, -0.082, 14.35], [7.947, 8.521, 18.814], [9.422, 6.037, 20.516], [9.455, 9.706, 19.047], [5.989, 0.743, 20.2], [5.37, 1.571, 12.064], [3.74, 7.828, 15.389], [7.341, 6.492, 16.113], [10.365, 8.909, 12.177], [3.723, 9.671, 15.461], [7.631, 7.183, 14.408], [8.477, 1.203, 13.506], [5.932, 5.954, 20.486]]}, "run_times": ["melt and quench of 2 cells with the learned potential PET-MAD, 64 runs (168 atoms): 2,430 to 6,181 s each on 4 vCPUs (AMD EPYC, Intel Xeon).", "r²SCAN relaxation, 128 runs (168 atoms): 105 to 1,023 s each on 16 vCPUs (AMD EPYC, Intel Xeon).", "HSE06 single point, 4 runs (168 atoms): 433 to 1,474 s each on 16 vCPUs (AMD EPYC, Intel Xeon)."]}